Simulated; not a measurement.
{"formula": "Ca12MgZn5", "space_group": "Immm", "property": "relaxed structure and formation energy", "method": {"name": "r²SCAN", "program": "dft", "known_error": "On alloys and other crystals with few anions or none in our tests, it missed measured formation enthalpies by 0.05 eV per atom and volumes by 1.5% on average. Its competing phases and elements may have used any of our builds. Put on one zero, their energies agreed within 0.13 meV per atom in nine of ten, but about one magnetic run in fifty ended in another state."}, "notes": ["A learned potential took the relaxation's first steps, and DFT finished it. No distortion of lower symmetry was looked for, except any that an order of spins or orbitals brings, so the crystal may be unstable against one.", "The hull is built from a list of measured and predicted phases of these elements, in the same method. Most of those were relaxed by a learned potential and then loosely by DFT, which in a few left the potential's cell as it was.", "The states at the Fermi level are averaged over about 0.1 eV.", "A label such as Ca1 counts that element's sites, in the structure's order.", "The formation energy is relative to fcc Ca, hcp Mg and hcp Zn.", "Our list of phases has no other structure of this formula, so none was compared."], "values": {"formation_energy_eV_per_atom": -0.14, "energy_above_hull_meV_per_atom": 15, "cohesive_energy_eV_per_atom": 2.03, "band_gap_eV": 0.0, "states_at_fermi_level_per_eV_per_atom": 0.98, "unenhanced_sommerfeld_coefficient_mJ_per_K2_per_mol_of_atoms": 2.31, "density_g_per_cm3": 2.39, "volume_Å3_per_atom": 32.08, "magnetic_order": "none", "dimensions_of_bonding": 3, "is_polar": false, "nearest_neighbours_Å": {"Zn–Zn": 2.53, "Ca–Zn": 3.07, "Ca–Mg": 3.56}, "neighbours": {"Ca1": "3 Zn (1 at 3.11, 1 at 3.27 and 1 at 3.57 Å), 1 Mg at 3.56 Å and 9 Ca at 3.80 to 4.03 Å", "Ca2": "3 Zn (1 at 3.07 and 2 at 3.12 Å), 1 Mg at 3.62 Å and 10 Ca at 3.80 to 4.05 Å", "Ca3": "4 Zn (2 at 3.20, 1 at 3.37 and 1 at 3.38 Å), 9 Ca at 3.75 to 4.05 Å and 1 Mg at 4.00 Å", "Mg": "12 Ca (4 at 3.56, 4 at 3.62 and 4 at 4.00 Å) [icosahedron]", "Zn1": "8 Ca (4 at 3.27 and 4 at 3.37 Å)", "Zn2 and Zn3": "1 Zn at 2.53 to 2.82 Å and 8 Ca at 3.07 to 3.57 Å"}, "lowest_mixture_of_other_formulas": [{"formula": "Ca2Zn", "space_group": "I4/mmm", "share_of_atoms": 0.667, "formation_energy_eV_per_atom": -0.171, "structure_is_by_analogy": true}, {"formula": "Ca4MgZn", "space_group": "F-43m", "share_of_atoms": 0.333, "formation_energy_eV_per_atom": -0.121, "structure_is_by_analogy": true}], "energy_above_that_mixture_meV_per_atom": 15}, "structure": {"cell": {"a": 10.142, "b": 10.338, "c": 11.014}, "sites": [["Ca", "8l", 0, 0.1947, 0.2664], ["Ca", "8m", 0.3017, 0, 0.1749], ["Ca", "8n", 0.2238, 0.3184, 0], ["Mg", "2a", 0, 0, 0], ["Zn", "2c", 0.5, 0.5, 0], ["Zn", "4h", 0, 0.3636, 0.5], ["Zn", "4j", 0.5, 0, 0.3853]], "relaxed_in": "r²SCAN", "before_relaxation": {"source": "a calculated one from the Alexandria database", "space_group": "Immm", "cell": {"a": 10.192, "b": 10.262, "c": 11.02}, "sites": [["Ca", "8l", 0, 0.1966, 0.2632], ["Ca", "8m", 0.2986, 0, 0.1751], ["Ca", "8n", 0.2251, 0.3177, 0], ["Mg", "2a", 0, 0, 0], ["Zn", "2c", 0.5, 0.5, 0], ["Zn", "4h", 0, 0.3615, 0.5], ["Zn", "4j", 0.5, 0, 0.3828]]}}, "notes_on_the_results": {"notes": ["The relaxed crystal is itself among the listed phases, one from Alexandria.", "No moments survive from a start with parallel spins."]}, "run_times": {"relaxation_and_ground_state": ["The learned potential PET-MAD, first guess at the structure, which DFT may not use (18 atoms): 9 s on 4 vCPUs (Intel Xeon).", "r²SCAN single point, 2 runs (18 atoms): 20 s (72 k-points, light settings) and 43 s (16 k-points, spin-polarised) on 4 vCPUs (AMD EPYC).", "r²SCAN single point, 2 runs (18 atoms): 14 s (192 k-points) and 24 s (72 k-points, spin-polarised, light settings) on 16 vCPUs (AMD EPYC).", "r²SCAN relaxation (18 atoms, 72 k-points, 6 steps): 21 s on 16 vCPUs (AMD EPYC).", "r²SCAN single point with band energies (18 atoms, 96 k-points, bands at 90 k-points): 26 s on 16 vCPUs (AMD EPYC).", "Together these used 27 vCPU-minutes."]}}